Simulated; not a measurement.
{"series": "Reduction of W(VI) with 2 × L, at a net charge of −1, to W(V), with a proton for each electron", "what_changes": "the ligand L", "about": "These values are gathered from the members' own records, and the series may have further members that aren't given here. A pair of members is compared in the methods that have both. The methods disagree on it if two put it in opposite orders, each by more than any stated margin, and it's otherwise too close to tell if one is within that margin. Signs are counted likewise. A percentage is null where the mean size is within the margin. Agreement between methods doesn't show that they're right.", "quantities": [{"quantity": "standard potential against the hydrogen electrode, in V, with 12 outer waters", "methods_and_checks": ["Single points in def2-TZVPD and SMD water, with any CCSD(T) in a local approximation (DLPNO) and near its basis limit, on B3LYP-D4's structures and vibrations of the lowest forms that a learned potential proposed, at 25 °C. Any CCSD(T) has ωB97M-V's outer waters. All methods share their arrangements, which scatter by about 6 kJ/mol a solute, so small differences between members may be chance. Against 76 potentials that were measured, or follow from measured constants, ωB97M-V's values with 12 outer waters were 0.20 V off on average (34% of their mean size), with a mean error of +0.12. The other methods' average misses were: PBE0-D3(BJ) 0.19, r²SCAN-D4 0.31, CCSD(T) 0.08 (on 12). Between like-charged cases that differ only in the ion or the ligand, the 104 changes were off by 35% of their measured mean size, and 96% of the 83 of 0.2 V or more had the right sign. Within one oxidation state, the 46 changes were off by 14% of their measured mean size, and 100% of the 35 of 0.2 V or more had the right sign. The check of ωB97M-V, whose marks were 0.3 V, 50% and 85%, was passed."], "members": [{"member": "chloride", "note": "[WO₂Cl₂(OH)(H₂O)]⁻ + H⁺ + e⁻ ⇌ [WOCl₂(OH)₂(H₂O)]⁻.", "ωB97M-V": -0.13, "PBE0-D3(BJ)": -0.24, "r²SCAN-D4": -0.45}, {"member": "fluoride", "note": "[WO₂F₂(OH)(H₂O)]⁻ + H⁺ + e⁻ ⇌ [WOF₂(OH)₂]⁻ + H₂O.", "ωB97M-V": -0.57, "PBE0-D3(BJ)": -0.55, "r²SCAN-D4": -0.92}], "agreement": {"margin": 0.05, "all methods": {"on_each_member's_sign": {"agree": 2, "disagree": 0}, "on_each_pair's_order": {"agree": 1, "disagree": 0}}, "PBE0-D3(BJ) against ωB97M-V": {"on_each_member's_sign": {"agree": 2, "disagree": 0}, "on_each_pair's_order": {"agree": 1, "disagree": 0}, "mean_difference": -0.045, "mean_absolute_difference_as_percent_of_the_mean_size": 18.6, "mean_absolute_difference_in_changes_between_members_as_percent_of_their_mean_size": 29.5}, "r²SCAN-D4 against ωB97M-V": {"on_each_member's_sign": {"agree": 2, "disagree": 0}, "on_each_pair's_order": {"agree": 1, "disagree": 0}, "mean_difference": -0.335, "mean_absolute_difference_as_percent_of_the_mean_size": 95.7, "mean_absolute_difference_in_changes_between_members_as_percent_of_their_mean_size": 6.8}}}, {"quantity": "standard potential against the hydrogen electrode, in V, with no outer waters", "methods_and_checks": ["Single points in def2-TZVPD and SMD water, with any CCSD(T) in a local approximation (DLPNO) and near its basis limit, on B3LYP-D4's structures and vibrations of the lowest forms that a learned potential proposed, at 25 °C. Each species' form was chosen by ωB97M-V, allowing for outer waters, and so needn't be its lowest without them, or in another method. Against 76 potentials that were measured, or follow from measured constants, ωB97M-V's values with no outer waters were 0.47 V off on average (83% of their mean size), with a mean error of +0.43. The other methods' average misses were: PBE0-D3(BJ) 0.36, r²SCAN-D4 0.27, LC-ωPBE-D3(BJ) 0.44, CCSD(T) 0.29 (on 12). Between like-charged cases that differ only in the ion or the ligand, the 104 changes were off by 29% of their measured mean size, and 99% of the 83 of 0.2 V or more had the right sign. Within one oxidation state, the 46 changes were off by 18% of their measured mean size, and 100% of the 35 of 0.2 V or more had the right sign. The check of ωB97M-V, whose marks were 0.3 V, 50% and 85%, was missed."], "members": [{"member": "chloride", "note": "[WO₂Cl₂(OH)(H₂O)]⁻ + H⁺ + e⁻ ⇌ [WOCl₂(OH)₂(H₂O)]⁻.", "ωB97M-V": -0.09, "PBE0-D3(BJ)": -0.19, "r²SCAN-D4": -0.46, "LC-ωPBE-D3(BJ)": -0.01}, {"member": "fluoride", "note": "[WO₂F₂(OH)(H₂O)]⁻ + H⁺ + e⁻ ⇌ [WOF₂(OH)₂]⁻ + H₂O.", "ωB97M-V": -0.44, "PBE0-D3(BJ)": -0.49, "r²SCAN-D4": -0.84, "LC-ωPBE-D3(BJ)": -0.34}], "agreement": {"margin": 0.05, "all methods": {"on_each_member's_sign": {"agree": 1, "disagree": 0, "too_close_to_tell": 1}, "on_each_pair's_order": {"agree": 1, "disagree": 0}}, "PBE0-D3(BJ) against ωB97M-V": {"on_each_member's_sign": {"agree": 2, "disagree": 0}, "on_each_pair's_order": {"agree": 1, "disagree": 0}, "mean_difference": -0.075, "mean_absolute_difference_as_percent_of_the_mean_size": 28.3, "mean_absolute_difference_in_changes_between_members_as_percent_of_their_mean_size": 14.3}, "r²SCAN-D4 against ωB97M-V": {"on_each_member's_sign": {"agree": 2, "disagree": 0}, "on_each_pair's_order": {"agree": 1, "disagree": 0}, "mean_difference": -0.385, "mean_absolute_difference_as_percent_of_the_mean_size": 145.3, "mean_absolute_difference_in_changes_between_members_as_percent_of_their_mean_size": 8.6}, "LC-ωPBE-D3(BJ) against ωB97M-V": {"on_each_member's_sign": {"agree": 1, "disagree": 0, "too_close_to_tell": 1}, "on_each_pair's_order": {"agree": 1, "disagree": 0}, "mean_difference": 0.09, "mean_absolute_difference_as_percent_of_the_mean_size": 34.0, "mean_absolute_difference_in_changes_between_members_as_percent_of_their_mean_size": 5.7}}}]}